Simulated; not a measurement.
{"formula": "NiPtIrO6", "space_group": "P-31c", "property": "plasma frequency and Fermi velocity", "method": {"name": "r²SCAN+U (U = 2.4 eV on Ni)", "program": "The DFT code and BoltzTraP2 26.3.1", "known_error": "In our tests on 28 metals, its plasma frequencies missed the measured ones by 13% in the median and were mostly too high, most of all in the magnets Fe and FeSn, at 1.7 and 2.6 times the measured."}, "notes": ["BoltzTraP2 interpolated the bands from 357 irreducible k-points. The sums over the Fermi surface are at 300 K, without spin–orbit coupling. The plasma frequency is Drude's, unscreened. All electrons are taken to have one mean free path λ, which isn't calculated. Correlations that make electrons heavier are left out.", "These figures depend on the U, and this method can leave a real Mott insulator metallic.", "These are the figures of the magnetic order that is given, and can change much with that order.", "The remaining notes are on the crystal's structure and ground state.", "The magnetic orders were compared without spin–orbit coupling, which is strong on Ir, and can change which is lowest.", "r²SCAN+U can choose the wrong magnetic order, or give one to a crystal that really has none."], "caution": "Some of these results are doubtful; see the notes after them.", "structure": {"cell": {"a": 5.092, "c": 8.625}, "sites": [["Ni", "2b", 0, 0, 0], ["Pt", "2c", "1/3", "2/3", 0.25], ["Ir", "2d", "2/3", "1/3", 0.25], ["O", "12i", 0.008, 0.3525, 0.6277]], "relaxed_in": "r²SCAN+U (U = 2.4 eV on Ni)", "starting_structure": "a calculated one from the Alexandria database"}, "values": {"plasma_frequency_eV": 0.73, "rms_fermi_velocity_1e5_m_per_s": 1.43, "resistivity_times_mean_free_path_1e-16_ohm_m2": 138, "lowest_plasma_frequency_eV": 0.64, "highest_plasma_frequency_eV": 0.78, "resistivity_times_mean_free_path_along_best_axis_1e-16_ohm_m2": 126, "resistivity_times_mean_free_path_along_worst_axis_1e-16_ohm_m2": 171, "spin_polarisation_of_current_percent": -100}, "ground_state": {"method": "r²SCAN+U", "program": "dft", "energy_above_hull_meV_per_atom": 91, "magnetic_order": "ferrimagnetic", "kind_of_order_is_decided_in_this_method": false}, "notes_on_the_results": {"notes": ["The plasma frequency is 0.78 eV in the ab plane and 0.64 along c, with a root mean square of 0.73.", "The resistivity times λ is 126 × 10⁻¹⁶ Ω m² in the ab plane and 171 along c, with a harmonic mean of 138.", "The mean plasma frequency is 0.03 eV for the majority spin and 0.73 eV for the minority spin, which add in squares. In these sums the two spins have 0.00 and 0.11 states per eV and atom. With one relaxation time, the current's spin polarisation is 100%, in favour of the minority spin.", "In this method it has few carriers, whose number rests on a slight overlap of the bands, so these figures are only rough.", "The remaining notes are on the crystal's structure and ground state.", "The magnetic order is undecided, since the lowest states are too close to rank with confidence.", "The gap depends on the order: in r²SCAN+U and on the same k-points, another state, with opposed spins and no net moment, has a gap of 0.28 eV.", "The Ni and Ir ions lie on a symmetry axis and, by a rough count from the net moment, may have their d level partly filled, and no run started from a Jahn–Teller distortion that alternates from ion to ion. So r²SCAN+U could have missed a gap that needs such a distortion, or an order of the orbitals or charges.", "The crystal comes out as a metal with its U, which suits insulators: a U favours moments, and an order of charges or orbitals that would open a gap can be missed.", "Spin–orbit coupling takes the ground state's density of states at the Fermi level from 0.13 to 0.25 per eV per atom."]}, "run_times": {"this_property": ["r²SCAN+U single point with band energies, 5 runs (18 atoms, 600 k-points, spin-polarised): from 22 s (bands at 62 k-points) to 62 s (bands at 320 k-points) on 16 vCPUs (AMD EPYC), summing to 3.7 min.", "BoltzTraP2, band interpolation and Boltzmann transport, 3 runs (18 atoms, 10 bands): from 4 s (62 irreducible k-points) to 5 s (357 irreducible k-points) on 4 vCPUs (Intel Xeon), summing to 13 s.", "Together these used 60 vCPU-minutes."]}}